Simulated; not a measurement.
{"formula": "V4O3F9", "space_group": "P1", "property": "band gap", "method": {"name": "HSE06, without phonons or spin–orbit coupling", "program": "dft", "known_error": "In our tests on seven magnetic oxides of Ti or V, HSE06's gap was 0.9 to 2.2 eV wider than the measured one."}, "notes": ["The least direct gap is taken within one spin.", "HSE06 can hold up moments and open a false gap in a compound that is really a metal, as many with one d electron or a mixed valence are.", "Coordinates of k are in the reciprocal axes of the conventional cell.", "The remaining notes are on the crystal's structure and ground state.", "r²SCAN+U can choose the wrong magnetic order, or give one to a crystal that really has none."], "caution": "The crystal's structure or ground state is in some doubt; see the notes after the results.", "structure": {"cell": {"a": 5.109, "b": 5.293, "c": 17.14, "alpha": 82.79, "beta": 81.73, "gamma": 61.14}, "sites": [["V", "1a", 0, 0, 0], ["V", "1a", 0.0561, 0.1192, 0.6211], ["V", "1a", 0.2289, 0.2248, 0.2441], ["V", "1a", 0.3612, 0.4039, 0.8715], ["V", "1a", 0.4816, 0.4847, 0.4975], ["V", "1a", 0.5768, 0.65, 0.1233], ["V", "1a", 0.7119, 0.7606, 0.747], ["V", "1a", 0.8253, 0.8822, 0.3633], ["O", "1a", 0.3188, 0.9503, 0.1896], ["O", "1a", 0.3208, 0.8168, 0.039], ["O", "1a", 0.5285, 0.5905, 0.831], ["O", "1a", 0.6031, 0.0396, 0.2919], ["O", "1a", 0.7999, 0.3067, 0.5389], ["O", "1a", 0.8962, 0.9283, 0.6647], ["F", "1a", 0.0465, 0.7022, 0.9357], ["F", "1a", 0.0552, 0.0909, 0.3365], ["F", "1a", 0.0875, 0.7046, 0.4514], ["F", "1a", 0.0919, 0.5303, 0.7881], ["F", "1a", 0.1262, 0.1836, 0.9113], ["F", "1a", 0.1331, 0.5588, 0.3071], ["F", "1a", 0.2609, 0.359, 0.5789], ["F", "1a", 0.3388, 0.9892, 0.7033], ["F", "1a", 0.3529, 0.8356, 0.5517], ["F", "1a", 0.3721, 0.4277, 0.1612], ["F", "1a", 0.5526, 0.1695, 0.4369], ["F", "1a", 0.5837, 0.2229, 0.9616], ["F", "1a", 0.6256, 0.0591, 0.8146], ["F", "1a", 0.6377, 0.6434, 0.4062], ["F", "1a", 0.7975, 0.4556, 0.6831], ["F", "1a", 0.7922, 0.8583, 0.0852], ["F", "1a", 0.8308, 0.467, 0.2128], ["F", "1a", 0.8658, 0.337, 0.0606]], "relaxed_in": "r²SCAN+U (U = 1 eV on V)", "starting_structure": "a calculated one from the Materials Project"}, "values": {"band_gap_eV": 2.3, "gap_type": "indirect", "valence_top_at": "zone-boundary point k = (0, 0.5, 0)", "conduction_bottom_at": "zone-boundary point k = (0, 0, 0.5)", "least_direct_gap_eV": 2.35, "least_direct_gap_at": "zone-boundary point k = (0.5, 0, 0.5)", "sizes_of_the_largest_moments_within_atomic_spheres_μB": {"V": 1.43, "O": 0.17}}, "ground_state": {"method": "r²SCAN+U", "program": "dft", "energy_above_hull_meV_per_atom": 3, "band_gap_eV": 0.92, "magnetic_order": "ferrimagnetic", "kind_of_order_is_decided_in_this_method": false}, "notes_on_the_results": {"notes": ["Both edges belong to the spin of the positive moments.", "The remaining notes are on the crystal's structure and ground state.", "The magnetic order is undecided, since the lowest states are too close to rank with confidence. Its opposed V moments are equal, as in an antiferromagnet, and it counts as ferrimagnetic only because no symmetry relates their sites."]}, "run_times": {"this_property": ["HSE06 single point with band energies (32 atoms, 16 k-points, bands at 4 k-points, spin-polarised): 3.0 min on 16 vCPUs (Intel Xeon)."]}}